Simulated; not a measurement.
{"material": "amorphous Al₂O₃", "defect": "Be in place of Al", "method": "These results are calculated by density functional theory, in the hybrid HSE06 unless a key names another functional. The film is modelled by 6 periodic cells, with no surface, which were chosen from 8 for a low energy and a wide gap. First the learned potential PET-MAD-S 1.6 quenched them from the melt at about 60 K/ps, with springs to keep hot anions from pairing. r²SCAN then aged each by keeping whichever of over 100 local disturbances lowered it, and r²SCAN+rVV10 relaxed it to zero stress. Plain r²SCAN then relaxed its atoms once more. Each site is a random Al atom of a cell. The film only relaxes about the defect, and isn't melted or annealed with it, so an impurity that was there during growth may be bonded otherwise. Our plane-wave PAW DFT code relaxed each charge at fixed volume and spin, first in r²SCAN (500 eV) from distorted starts and from the neighbouring charges' structures, and then in HSE06 (450 eV) from the best of those, at the k-point (¼, ¼, ¼), with Γ too for the band edges. Spin–orbit coupling and zero-point motion are left out. Charged cells have Kumagai and Oba's correction, and vertical levels that of Gake et al., both in our own code, with the film's dielectric constants from perturbation theory in r²SCAN, at Γ in one to three of its cells.", "known_error": "In our tests, mostly on vacancies, H and main-group guests in oxides and nitrides, a site's thermodynamic level in HSE06 moved by 0.05 eV in VASP at the same structures (root mean square), by 0.2 in a cell four times as large, and by 0.2 with 60% more starts, which moved a mean of six sites by 0.1. Most hardly moved, and a few by 1 eV or more. Those starts moved HSE06's vertical levels by 0.4 eV, and formation energies in both HSE06 and r²SCAN by 0.2, apart from two sites in Si₃N₄. Where we compared them, HSE06's gaps of such cells lay from about 1.5 eV under measured ones (SiO₂ and AlN) to about 1 over (Nb₂O₅), so whether a level near an edge is in a real film's gap isn't settled.", "check_against_measurements": "In HSE06, eleven vertical levels in amorphous oxides were 0.9 eV from measured absorption, photoemission and detrapping energies (root mean square), which misses our bar of 0.6, though an absorption also has the attraction that these leave out. The error in a change was 1.2 eV, against 2.1 for predicting none. HSE06's thermodynamic levels in two silicate glasses failed against redox potentials in melts: under 80% of pairs were in order, and changes were worse than predicting none. A melt compensates each charge and these cells don't, and the errors follow the defect's charge, by about 1 eV for each unit.", "definitions": "A level is the Fermi level at which two relaxed charges are equal in energy, whatever barrier lies between them. A vertical level keeps the atoms of its first charge, and has no attraction between electron and hole. Each method's edges are its own highest filled and lowest empty levels of the same cell with nothing added. They can be tail states, and they and the film's own traps can lie on the miscoordinated atoms that a fast quench leaves. U is the level at which a charge gains an electron less that at which it loses one. It is given only at sites where every carrier is on or beside the defect, and the spin on the Be changes in both steps with no bond between anions made or broken, so its mean needn't be the difference of the mean levels. A carrier counts as spread if under about half of it lies in a sphere of 15 atoms' volume. So small a cell can't hold a shallow, hydrogen-like state. A state with no unpaired electron is spin-restricted. Each method has its own state of each charge, which is the lowest that it found, except that one with a spread carrier has to be 0.7 eV lower to count, and one with a carrier trapped elsewhere 0.5 eV. Charges that weren't tried can be lower, as the film itself can trap further carriers. A bond is any contact within 0.45 Å of the covalent radii's sum that no third atom bridges at over 80°. Formation energies have the Fermi level at the method's own valence edge, and exchange atoms with hcp Be and fcc Al. They leave out what the glass itself gained, where undoing the defect shows a gain. If the Be held all the change, its formal valence would be the charge plus 3. An atom's spin or share is that in its Voronoi cell.", "charges_tried": ["0", "−1"], "site": "6 of 6", "place_angstrom": [8.65, 8.2, 3.78], "bonds_of_the_Al_that_was_there_in_r2scan": "O at 1.75, O at 1.76, O at 1.79, O at 1.81 Å", "the_host_cells_atoms_by_number_of_bonds_in_r2scan": {"Al": {"4": 23, "5": 18, "6": 3}, "O": {"2": 2, "3": 60, "4": 4}}, "structure_before_relaxing_made_from_the_r2scan_host": {"lattice_angstrom": [[10.379, -0.126, -0.168], [-0.122, 10.994, 0.298], [-0.164, 0.294, 10.325]], "positions_angstrom": {"Al1": [9.37, 5.5, 9.98], "Al2": [4.65, 4.14, 8.92], "Al3": [6.24, 9.67, 0.53], "Al4": [5.31, 1.0, 8.33], "Al5": [2.15, 4.43, 6.67], "Al6": [9.16, 10.41, 7.39], "Al7": [10.15, 7.38, 1.06], "Al8": [6.72, 7.25, 6.27], "Al9": [5.57, 5.66, 3.26], "Al10": [0.75, 8.6, 6.04], "Al11": [1.83, 10.7, 7.97], "Al12": [3.55, 9.36, 9.43], "Al13": [1.16, 7.33, 8.89], "Al14": [2.05, 1.73, 5.33], "Al15": [7.47, 1.43, 6.8], "Al16": [10.28, 11.08, 3.56], "Al17": [3.04, 5.98, 4.01], "Al18": [3.95, 3.55, 1.84], "Al19": [4.0, 6.62, 7.93], "Al20": [2.92, 0.42, 2.65], "Al21": [7.67, 2.97, 0.29], "Al22": [0.22, 1.63, 0.87], "Al23": [8.01, 4.48, 5.14], "Al24": [8.55, 0.62, 9.44], "Al25": [1.61, 8.7, 3.57], "Al26": [1.1, 4.72, 2.21], "Al27": [7.91, 8.29, 9.04], "Al28": [9.87, 2.8, 3.22], "Al29": [7.86, 5.78, 2.03], "Al30": [0.35, 6.05, 4.68], "Al31": [4.38, 8.55, 2.34], "Al32": [7.7, 0.39, 2.15], "Al33": [0.78, 10.07, 10.88], "Al34": [10.03, 5.36, 7.37], "Al35": [4.69, 3.72, 5.64], "Al36": [6.99, 10.04, 4.84], "Al37": [2.98, 2.4, 10.17], "Al38": [3.97, 9.02, 6.15], "Al39": [5.11, 0.81, 4.88], "Al40": [5.52, 6.89, 0.17], "Al41": [7.06, 4.31, 7.69], "Al42": [6.58, 2.65, 3.2], "Al43": [0.52, 2.28, 8.1], "O44": [4.55, 5.19, 4.71], "O45": [7.18, 8.22, 4.81], "O46": [6.41, 8.48, 9.95], "O47": [0.77, 9.97, 4.61], "O48": [6.97, 5.53, 6.29], "O49": [1.69, 1.3, 7.05], "O50": [0.57, 3.09, 1.83], "O51": [8.92, 2.34, 10.09], "O52": [8.6, 4.95, 8.4], "O53": [5.81, 9.51, 2.21], "O54": [10.44, 4.52, 3.46], "O55": [5.61, 1.06, 6.58], "O56": [8.2, 3.13, 3.87], "O57": [7.76, 3.13, 6.46], "O58": [5.17, 9.98, 5.28], "O59": [2.89, 7.78, 8.69], "O60": [2.81, 4.63, 2.67], "O61": [3.76, 3.77, 0.11], "O62": [8.71, 7.18, 10.12], "O63": [7.9, 10.87, 6.22], "O64": [0.64, 3.85, 7.33], "O65": [8.39, 4.48, 0.94], "O66": [7.63, 10.67, 0.83], "O67": [3.2, 5.08, 7.87], "O68": [5.5, 3.97, 2.48], "O69": [1.29, 2.3, 9.73], "O70": [0.74, 8.18, -0.24], "O71": [4.92, 7.58, 6.72], "O72": [1.93, 5.6, 5.42], "O73": [5.42, 2.56, 4.56], "O74": [4.33, 7.06, 3.25], "O75": [9.32, 1.2, 2.35], "O76": [6.41, 3.8, 9.38], "O77": [3.05, 9.62, 2.83], "O78": [6.94, 1.99, 1.59], "O79": [3.31, 0.85, 4.36], "O80": [7.06, 1.18, 8.53], "O81": [4.19, 8.06, 0.6], "O82": [9.46, 1.14, 7.66], "O83": [2.98, 3.16, 5.77], "O84": [8.5, 10.0, 3.59], "O85": [2.47, 8.45, 5.41], "O86": [6.21, 6.28, 1.62], "O87": [0.34, 5.85, 1.19], "O88": [2.14, 10.47, 9.74], "O89": [10.05, 7.63, 4.68], "O90": [1.61, 6.89, 3.4], "O91": [10.93, 8.78, 1.91], "O92": [3.58, 1.74, 1.61], "O93": [5.32, 3.91, 7.24], "O94": [10.02, 11.2, 10.48], "O95": [4.12, 2.17, 8.88], "O96": [3.39, 10.0, 7.56], "O97": [0.5, 5.73, 9.14], "O98": [4.87, 10.58, 9.69], "O99": [1.16, 11.48, 2.37], "O100": [6.63, 0.63, 3.67], "O101": [5.1, 6.08, 9.18], "O102": [7.79, 7.94, 7.4], "O103": [0.53, 7.24, 7.24], "O104": [0.4, 9.88, 7.29], "O105": [7.31, 5.49, 3.72], "O106": [0.53, 1.77, 4.43], "O107": [8.49, 9.93, 8.92], "O108": [8.81, 7.24, 2.33], "O109": [9.52, 5.26, 5.68], "Be110": [8.65, 8.2, 3.78]}}, "gap_in_hse06_ev": 5.28, "gap_in_r2scan_ev": 4.16, "levels": [{"charges": "0/−1", "above_valence_edge_in_hse06_ev": 0.76, "below_conduction_edge_in_hse06_ev": 4.52, "above_valence_edge_in_r2scan_ev": 0.21, "notes_on_hse06": ["Here the spin changes on the atoms beside the Be, and hardly on the Be itself."]}], "vertical_levels": [{"from_charge": "0", "to_charge": "−1", "above_valence_edge_in_hse06_ev": 2.51, "below_conduction_edge_in_hse06_ev": 2.77}], "states_in_hse06": [{"charge": "0", "unpaired_electrons": 1, "carriers": "on or beside the defect", "lowest_of_the_charges_tried_at_fermi_levels": "below 0.76 eV", "formation_energy_in_r2scan_ev": 3.34, "bonds_of_the_added_Be": "O at 1.60, O at 1.62, O at 1.67, O at 1.80 Å", "atoms_with_most_spin": [{"atom": "O89", "spin": 0.66, "from_the_added_atom_angstrom": 1.8, "bonds": "Be at 1.80, Al at 1.86, Al at 1.95 Å"}, {"atom": "O47", "spin": 0.22, "from_the_added_atom_angstrom": 3.0, "bonds": "Al at 1.79, Al at 1.81, Al at 1.95 Å"}, {"atom": "O109", "spin": 0.11, "from_the_added_atom_angstrom": 3.4, "bonds": "Al at 1.79, Al at 1.80, Al at 1.80 Å"}], "other_minima": [{"uncorrected_energy_over_this_in_hse06_ev": -0.13, "unpaired_electrons": 1, "carriers": "some trapped elsewhere in the film"}, {"uncorrected_energy_over_this_in_hse06_ev": 0.41, "unpaired_electrons": 1}], "unpaired_electrons_tried_in_either_method": [1], "starts": {"HSE06": 3, "r²SCAN": 12}, "largest_force_ev_per_angstrom": 0.027, "relaxed_positions_of_atoms_that_moved_over_0.15_angstrom": {"Al6": [9.2, 10.61, 7.35], "Al7": [10.16, 7.37, 1.21], "Al14": [2.23, 1.76, 5.35], "Al15": [7.39, 1.43, 6.68], "Al16": [9.92, 10.27, 3.05], "Al23": [8.11, 4.35, 5.21], "Al26": [0.95, 4.58, 2.19], "Al28": [9.98, 2.56, 3.36], "Al31": [4.23, 8.45, 2.27], "Al32": [7.64, 0.69, 2.11], "Al33": [0.83, 10.16, 11.02], "Al36": [6.55, 9.53, 3.97], "Al39": [5.28, 0.72, 4.74], "Al42": [6.69, 3.17, 3.21], "O45": [6.98, 7.83, 4.56], "O47": [0.52, 9.77, 4.59], "O49": [1.82, 1.36, 7.08], "O50": [0.48, 2.95, 1.87], "O53": [5.76, 9.26, 2.29], "O56": [8.34, 2.94, 4.0], "O58": [5.08, 9.82, 5.09], "O60": [2.66, 4.58, 2.64], "O62": [8.81, 7.33, 10.13], "O63": [8.07, 11.11, 6.18], "O66": [7.42, 10.84, 0.86], "O68": [5.3, 4.08, 2.41], "O70": [0.94, 8.17, 0.04], "O73": [5.64, 2.58, 4.53], "O74": [4.16, 6.97, 3.15], "O75": [9.37, 0.91, 2.47], "O78": [7.04, 2.3, 1.7], "O82": [9.64, 1.17, 7.86], "O84": [8.33, 9.52, 3.39], "O89": [9.86, 7.61, 4.85], "O91": [10.73, 8.88, 2.06], "O94": [9.86, 11.09, 10.58], "O99": [1.22, 11.3, 2.15], "O100": [6.52, 0.36, 3.44], "O102": [7.64, 7.82, 7.41], "O105": [7.2, 5.02, 3.61], "O106": [0.8, 1.94, 4.51], "O108": [8.92, 7.03, 2.56], "Be110": [8.46, 7.97, 3.79]}}, {"charge": "−1", "unpaired_electrons": 0, "lowest_of_the_charges_tried_at_fermi_levels": "above 0.76 eV", "formation_energy_in_r2scan_ev": 3.55, "correction_included_in_hse06_ev": 0.3, "bonds_of_the_added_Be": "O at 1.64, O at 1.65, O at 1.66, O at 1.75 Å", "unpaired_electrons_tried_in_either_method": [0], "starts": {"HSE06": 2, "r²SCAN": 6}, "largest_force_ev_per_angstrom": 0.021, "relaxed_positions_of_atoms_that_moved_over_0.15_angstrom": {"Al6": [9.2, 10.61, 7.36], "Al7": [10.16, 7.39, 1.21], "Al14": [2.24, 1.75, 5.35], "Al16": [10.0, 10.33, 3.12], "Al23": [8.14, 4.33, 5.24], "Al28": [10.0, 2.64, 3.35], "Al31": [4.24, 8.45, 2.31], "Al32": [7.69, 0.68, 2.14], "Al33": [0.83, 10.2, 11.04], "Al36": [6.61, 9.52, 3.99], "Al39": [5.29, 0.7, 4.74], "Al42": [6.71, 3.16, 3.23], "O45": [7.06, 7.85, 4.59], "O53": [5.78, 9.24, 2.32], "O56": [8.36, 2.94, 4.02], "O58": [5.1, 9.8, 5.1], "O62": [8.83, 7.33, 10.12], "O63": [8.06, 11.1, 6.19], "O66": [7.43, 10.84, 0.88], "O68": [5.32, 4.05, 2.43], "O70": [0.93, 8.2, 0.04], "O73": [5.66, 2.56, 4.56], "O74": [4.22, 6.96, 3.18], "O75": [9.42, 0.95, 2.45], "O78": [7.08, 2.29, 1.72], "O82": [9.64, 1.17, 7.86], "O83": [3.15, 3.17, 5.81], "O84": [8.39, 9.57, 3.44], "O91": [10.73, 8.91, 2.08], "O94": [9.86, 11.11, 10.57], "O99": [1.26, 11.33, 2.07], "O100": [6.55, 0.35, 3.46], "O102": [7.62, 7.81, 7.44], "O103": [0.47, 7.32, 7.36], "O105": [7.21, 5.01, 3.63], "O106": [0.84, 2.07, 4.5], "O108": [8.9, 7.07, 2.52], "Be110": [8.63, 8.0, 3.85]}}]}